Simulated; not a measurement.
{"material": "amorphous Ca₀.₈Si₀.₂O₁.₂ on monolayer WSe₂", "family": "amorphous insulators on monolayer channels", "design": {"channel": "WSe2", "host": "Ca", "guest": "Si", "share": 0.2, "nitrogen": 0}, "what": "one periodic stack of amorphous Ca₀.₈Si₀.₂O₁.₂ and monolayer WSe₂, with two interfaces", "formula": "Ca48W12H8O76Se24Si12", "method": "A stack is periodic, with one perfect trigonal prismatic sheet of 12 formula units between the two faces of a film of the insulator. The film was melted and quenched alone by the learned potential PET-MAD, with every mass set to 25 u, and four hydrogens on each face, which extra anions balance (two H₂O in an oxide). Restraints kept it within 21 Å, the anions apart, and each hydrogen on an anion near its face. That potential, with D3's dispersion, laid the sheet on the film and set the stack's height. Then r²SCAN+rVV10 relaxed its atoms for up to about eight steps at Γ, and r²SCAN at one other k-point lined up the sheet and the film's middle by the potentials at their atoms. The insulator's edges are medians over 6 cells of the glass alone, which PET-MAD quenched and r²SCAN relaxed. They are from PBE0 with 1/ε∞ of exact exchange, in one snapshot of PET-MAD's zero-point and 300 K vibrations. The sheet is cut from the 2H crystal, as r²SCAN+rVV10 relaxes that. Its edges are the free sheet's in HSE06, each moved as spin–orbit coupling moves r²SCAN's. The code is our DFT code, but for the crystal, the spin–orbit shifts and the glass's ε∞, which are VASP's.", "check_against_measurements": {"summary": "This method failed its check, against 20 barriers for holes by photoemission on MoS₂ and WS₂ of one or more layers. A change of insulator was 1.31 eV off (root mean square), where 0.5 was allowed and predicting no change gives 1.28. The values were 1.0 eV off, and the worst, one each of TiO₂ and ZnO, 2.5 eV. Three changes of channel on silica were 0.95 eV off, against 0.57. Six conduction edges by internal photoemission were from 0.4 eV too low to 1.4 eV too high. These figures are from before hydrogen was tethered to the anions in the melt. The channel's gap, which the barrier for electrons subtracts, is unchecked, as are the density, the permittivity and the bonds.", "properties": {}}, "caveats": ["The barriers rest on the dipoles of the film's faces, which the potential and the assumed amount of hydrogen set, and the standard errors leave that out. The potential feels no long-range field, and nothing keeps a film unpolarised. So a stack's barriers are for the film's middle, between faces whose own can differ by 2 eV. An insulator that is grown on a sheet may meet it quite differently, and its screening of the sheet's gap isn't included.", "A stack has a gap if r²SCAN gives it over 0.3 eV at its one k-point. The others are averaged in, and the mean is unsound if they are the majority.", "By our own rule, a cell is partly crystallised if its cations' strongest Bragg peak is over half a perfect crystal's. Glassy ones have 0.15 to 0.4 of it, and some lie between.", "The hybrid's gaps of these glasses can miss those of real films by about 2 eV either way. Silica's is 9.9 eV against a measured 8.9 (Afanas'ev and Stesmans, 2000).", "The quick quench leaves defects in some films, such as molecules of water, or silicon with under four anions."], "this_stack": {"electron_barrier_ev": 2.223, "hole_barrier_ev": 1.928, "r2scan_gap_at_one_k_point_ev": 1.944}, "mean_of_all_stacks": {"electron_barrier_ev": 2.798, "hole_barrier_ev": 1.356, "percent_with_a_gap": 100.0}, "partly_crystallised": false, "strongest_bragg_peak_of_the_cations": 0.131, "closest_pair_across_without_hydrogen": {"atoms": "Se–O", "angstrom": 2.8}, "hydrogens_on_no_anion": 0, "oxygens_with_two_or_more_hydrogens": 0, "silicons_with_under_four_anions": 0, "quench_ps": 15.3, "structure_from_learned_potential": {"lattice_angstrom": [[11.424, 0.0, 0.0], [-5.712, 9.894, 0.0], [0.0, 0.0, 25.135]], "sites_fractional": [["W", 0.1585, 0.6617, 0.0645], ["Se", 0.8243, 0.3274, 0.9991], ["Se", 0.8249, 0.3288, 0.1299], ["W", 0.324, 0.9939, 0.0654], ["Se", 0.9916, 0.6625, 0.9987], ["Se", 0.991, 0.6604, 0.131], ["W", 0.1571, 0.1603, 0.0653], ["Se", 0.8253, 0.8277, 0.9981], ["Se", 0.8219, 0.8251, 0.1304], ["W", 0.3233, 0.4941, 0.0642], ["Se", 0.9915, 0.1606, 0.9986], ["Se", 0.9901, 0.1608, 0.1312], ["W", 0.4901, 0.8284, 0.064], ["Se", 0.1578, 0.4945, 0.9982], ["Se", 0.1584, 0.4952, 0.1308], ["W", 0.4909, 0.3287, 0.0645], ["Se", 0.1569, 0.9929, 0.0002], ["Se", 0.1567, 0.9937, 0.1316], ["W", 0.6576, 0.6609, 0.0639], ["Se", 0.3227, 0.326, 0.9988], ["Se", 0.3245, 0.3288, 0.131], ["W", 0.8248, 0.9934, 0.0647], ["Se", 0.4901, 0.6614, 0.9982], ["Se", 0.4902, 0.6615, 0.1297], ["W", 0.657, 0.1607, 0.0644], ["Se", 0.324, 0.829, 0.9983], ["Se", 0.3247, 0.8277, 0.1307], ["W", 0.8243, 0.4955, 0.0644], ["Se", 0.4894, 0.1611, 0.9989], ["Se", 0.4914, 0.1624, 0.1305], ["W", 0.9902, 0.827, 0.0653], ["Se", 0.6578, 0.494, 0.9982], ["Se", 0.6573, 0.4953, 0.1303], ["W", 0.9923, 0.3282, 0.0647], ["Se", 0.6588, 0.9944, 0.9987], ["Se", 0.6574, 0.9937, 0.1303], ["Si", 0.5833, 0.613, 0.5587], ["Ca", 0.3855, 0.6144, 0.2626], ["Ca", 0.7655, 0.7864, 0.7914], ["Ca", 0.3299, 0.7109, 0.5124], ["Ca", 0.7205, 0.0828, 0.6322], ["O", 0.3046, 0.828, 0.3485], ["Ca", 0.9792, 0.1105, 0.5115], ["Si", 0.4532, 0.5076, 0.405], ["O", 0.0552, 0.3355, 0.7216], ["O", 0.6936, 0.1822, 0.4419], ["O", 0.7992, 0.0051, 0.5658], ["Ca", 0.5805, 0.4566, 0.8057], ["O", 0.7547, 0.389, 0.528], ["O", 0.452, 0.2411, 0.4727], ["O", 0.0622, 0.8372, 0.4552], ["O", 0.3672, 0.8466, 0.6037], ["O", 0.8282, 0.9291, 0.2384], ["O", 0.7918, 0.6207, 0.8127], ["O", 0.8286, 0.1839, 0.8054], ["O", 0.4922, 0.5048, 0.8822], ["Ca", 0.2858, 0.1059, 0.7612], ["Ca", 0.1551, 0.9081, 0.3697], ["Ca", 0.2208, 0.7719, 0.7715], ["Ca", 0.9486, 0.1176, 0.7507], ["O", 0.8983, 0.5819, 0.4411], ["Ca", 0.8781, 0.6167, 0.7306], ["Ca", 0.8122, 0.869, 0.6318], ["O", 0.7837, 0.3472, 0.3641], ["O", 0.1777, 0.8897, 0.6969], ["O", 0.3526, 0.0724, 0.5943], ["Ca", 0.8292, 0.1204, 0.265], ["O", 0.5796, 0.0822, 0.8808], ["Ca", 0.7734, 0.2023, 0.5226], ["Ca", 0.4675, 0.9835, 0.2802], ["O", 0.2066, 0.5275, 0.571], ["O", 0.6695, 0.1773, 0.2441], ["O", 0.4828, 0.4506, 0.5572], ["O", 0.9178, 0.8337, 0.7104], ["O", 0.9714, 0.3491, 0.2729], ["O", 0.8352, 0.9481, 0.4441], ["O", 0.2283, 0.3911, 0.2741], ["Ca", 0.2792, 0.491, 0.7414], ["O", 0.9919, 0.3076, 0.4912], ["O", 0.3773, 0.538, 0.4529], ["Ca", 0.3472, 0.0078, 0.8668], ["O", 0.0802, 0.0327, 0.3282], ["O", 0.1845, 0.1573, 0.4588], ["O", 0.9138, 0.9526, 0.8466], ["O", 0.6644, 0.6499, 0.6168], ["O", 0.8186, 0.1291, 0.3586], ["Ca", 0.7514, 0.0222, 0.8679], ["Ca", 0.1695, 0.9979, 0.5285], ["O", 0.6164, 0.1568, 0.6893], ["Si", 0.5985, 0.2888, 0.6894], ["O", 0.1719, 0.5726, 0.3191], ["Ca", 0.4575, 0.0189, 0.4332], ["O", 0.2735, 0.7609, 0.862], ["Ca", 0.4191, 0.656, 0.864], ["Ca", 0.4035, 0.9641, 0.6866], ["Ca", 0.9783, 0.6702, 0.8521], ["O", 0.7595, 0.7944, 0.3285], ["Ca", 0.6177, 0.1696, 0.7944], ["O", 0.5999, 0.6744, 0.2457], ["O", 0.6085, 0.8312, 0.8293], ["O", 0.503, 0.6976, 0.5571], ["O", 0.6097, 0.8927, 0.2883], ["O", 0.5427, 0.6057, 0.7493], ["Ca", 0.6617, 0.8661, 0.5037], ["O", 0.0284, 0.6748, 0.5367], ["O", 0.3021, 0.7595, 0.2492], ["O", 0.093, 0.3457, 0.3657], ["O", 0.077, 0.748, 0.3008], ["Si", 0.3317, 0.2079, 0.4305], ["Ca", 0.3229, 0.6684, 0.3952], ["O", 0.4103, 0.9864, 0.7745], ["O", 0.4419, 0.2469, 0.7014], ["O", 0.5733, 0.0772, 0.3553], ["O", 0.1712, 0.0792, 0.8962], ["O", 0.8145, 0.6067, 0.2565], ["O", 0.3259, 0.924, 0.5113], ["O", 0.9928, 0.5017, 0.8889], ["O", 0.0312, 0.8865, 0.6149], ["Si", 0.0606, 0.9257, 0.6789], ["O", 0.1144, 0.086, 0.6883], ["Ca", 0.9633, 0.8508, 0.2722], ["O", 0.3207, 0.4273, 0.6603], ["Si", 0.7195, 0.1866, 0.3774], ["Si", 0.4083, 0.9793, 0.5665], ["O", 0.3423, 0.7227, 0.7105], ["O", 0.4354, 0.2318, 0.8263], ["O", 0.5453, 0.3516, 0.2866], ["O", 0.3312, 0.101, 0.389], ["Si", 0.0381, 0.6876, 0.4715], ["Ca", 0.7967, 0.3999, 0.2758], ["O", 0.6378, 0.378, 0.6357], ["O", 0.3341, 0.0767, 0.2585], ["Ca", 0.2902, 0.2992, 0.8651], ["Si", 0.6969, 0.8212, 0.2721], ["Si", 0.0768, 0.0149, 0.844], ["Ca", 0.005, 0.1199, 0.388], ["Ca", 0.2645, 0.3881, 0.52], ["Ca", 0.0956, 0.3003, 0.6351], ["O", 0.1553, 0.1914, 0.5683], ["O", 0.2498, 0.4642, 0.8287], ["Ca", 0.0232, 0.3998, 0.8167], ["Ca", 0.292, 0.2229, 0.3059], ["O", 0.946, 0.572, 0.6477], ["Ca", 0.809, 0.5689, 0.5824], ["O", 0.0214, 0.5797, 0.7756], ["O", 0.4483, 0.5883, 0.3518], ["Ca", 0.9875, 0.4232, 0.4179], ["O", 0.1309, 0.1442, 0.8025], ["Ca", 0.6853, 0.3974, 0.4425], ["Si", 0.1113, 0.4038, 0.3056], ["Ca", 0.5516, 0.8187, 0.7449], ["O", 0.5695, 0.0744, 0.5605], ["O", 0.3667, 0.3416, 0.393], ["O", 0.7075, 0.6792, 0.5161], ["Ca", 0.2936, 0.2154, 0.6344], ["Ca", 0.3645, 0.6398, 0.63], ["Ca", 0.6323, 0.56, 0.3136], ["Ca", 0.5419, 0.2823, 0.5555], ["O", 0.4947, 0.8389, 0.4445], ["Ca", 0.8167, 0.7406, 0.4351], ["Ca", 0.9027, 0.3865, 0.6936], ["Ca", 0.6595, 0.9046, 0.378], ["Ca", 0.1272, 0.7461, 0.6195], ["O", 0.6111, 0.5443, 0.41], ["Ca", 0.5339, 0.4951, 0.676], ["O", 0.8971, 0.2845, 0.6153], ["O", 0.1496, 0.6441, 0.4522], ["Ca", 0.9935, 0.4558, 0.5555], ["Si", 0.206, 0.7286, 0.3001], ["O", 0.6949, 0.3856, 0.7378], ["O", 0.739, 0.9549, 0.6965], ["O", 0.1217, 0.9057, 0.8209], ["H", 0.2938, 0.0466, 0.224], ["H", 0.646, 0.1804, 0.2076], ["H", 0.7543, 0.598, 0.2279], ["H", 0.516, 0.2674, 0.268], ["H", 0.2048, 0.6857, 0.8822], ["H", 0.6107, 0.1543, 0.9064], ["H", 0.557, 0.5202, 0.9097], ["H", 0.9685, 0.4586, 0.923]]}, "structure_after_r2scan": {"lattice_angstrom": [[11.424, 0.0, 0.0], [-5.712, 9.894, 0.0], [0.0, 0.0, 25.135]], "sites_fractional": [["W", 0.1137, 0.6335, 0.0638], ["Se", 0.7802, 0.3005, 0.9981], ["Se", 0.7828, 0.3028, 0.1291], ["W", 0.2783, 0.9667, 0.0645], ["Se", 0.9474, 0.6364, 0.9978], ["Se", 0.948, 0.6332, 0.1309], ["W", 0.113, 0.1325, 0.0645], ["Se", 0.7797, 0.7997, 0.9976], ["Se", 0.7771, 0.7981, 0.131], ["W", 0.2788, 0.4665, 0.0642], ["Se", 0.9467, 0.1325, 0.9976], ["Se", 0.9463, 0.1342, 0.1306], ["W", 0.4458, 0.801, 0.0644], ["Se", 0.115, 0.4677, 0.9969], ["Se", 0.1137, 0.4676, 0.131], ["W", 0.4468, 0.3003, 0.0643], ["Se", 0.1105, 0.9647, 0.9985], ["Se", 0.1122, 0.9666, 0.1319], ["W", 0.6127, 0.6334, 0.0641], ["Se", 0.2791, 0.2995, 0.9981], ["Se", 0.2801, 0.3001, 0.1309], ["W", 0.7794, 0.9656, 0.0647], ["Se", 0.4454, 0.6344, 0.9979], ["Se", 0.4454, 0.6335, 0.1304], ["W", 0.6131, 0.1328, 0.064], ["Se", 0.2797, 0.8016, 0.9976], ["Se", 0.2786, 0.8003, 0.1306], ["W", 0.7809, 0.4689, 0.064], ["Se", 0.4453, 0.1327, 0.9978], ["Se", 0.4471, 0.1339, 0.1306], ["W", 0.9452, 0.7999, 0.0653], ["Se", 0.6141, 0.4668, 0.9984], ["Se", 0.6135, 0.4673, 0.1309], ["W", 0.9491, 0.3016, 0.0636], ["Se", 0.6134, 0.966, 0.998], ["Se", 0.6129, 0.9665, 0.1312], ["Si", 0.593, 0.6197, 0.5595], ["Ca", 0.3945, 0.6205, 0.2627], ["Ca", 0.7734, 0.7963, 0.7885], ["Ca", 0.3419, 0.7174, 0.5128], ["Ca", 0.7341, 0.0887, 0.6305], ["O", 0.3116, 0.8319, 0.3472], ["Ca", 0.9928, 0.1201, 0.5134], ["Si", 0.4643, 0.5154, 0.4051], ["O", 0.0681, 0.3458, 0.7198], ["O", 0.7058, 0.1892, 0.4416], ["O", 0.8101, 0.0105, 0.565], ["Ca", 0.5997, 0.4665, 0.8123], ["O", 0.7666, 0.3968, 0.5283], ["O", 0.4659, 0.2452, 0.4714], ["O", 0.0762, 0.8439, 0.4548], ["O", 0.3823, 0.8594, 0.6061], ["O", 0.8355, 0.933, 0.2351], ["O", 0.8089, 0.6351, 0.8116], ["O", 0.8393, 0.1895, 0.802], ["O", 0.4998, 0.5077, 0.8857], ["Ca", 0.2922, 0.1086, 0.7631], ["Ca", 0.1646, 0.9136, 0.3682], ["Ca", 0.2378, 0.7804, 0.7709], ["Ca", 0.9678, 0.1289, 0.7479], ["O", 0.9109, 0.5878, 0.4411], ["Ca", 0.8971, 0.6262, 0.7316], ["Ca", 0.8245, 0.8755, 0.6312], ["O", 0.7945, 0.3521, 0.3633], ["O", 0.1871, 0.8902, 0.6977], ["O", 0.3643, 0.0815, 0.5932], ["Ca", 0.8367, 0.1239, 0.2653], ["O", 0.6014, 0.1003, 0.8817], ["Ca", 0.7853, 0.2106, 0.5223], ["Ca", 0.4759, 0.9878, 0.2808], ["O", 0.2178, 0.5378, 0.5756], ["O", 0.6771, 0.1828, 0.245], ["O", 0.4943, 0.4581, 0.5535], ["O", 0.9288, 0.8393, 0.7094], ["O", 0.9811, 0.3526, 0.2715], ["O", 0.846, 0.9526, 0.4435], ["O", 0.2394, 0.3976, 0.2728], ["Ca", 0.2931, 0.5011, 0.7429], ["O", 0.0055, 0.3159, 0.4904], ["O", 0.3876, 0.5468, 0.4524], ["Ca", 0.368, 0.0176, 0.8669], ["O", 0.0866, 0.0371, 0.3276], ["O", 0.1983, 0.1667, 0.4605], ["O", 0.9267, 0.9515, 0.8512], ["O", 0.6664, 0.6549, 0.6193], ["O", 0.8286, 0.1335, 0.3584], ["Ca", 0.7718, 0.0358, 0.8672], ["Ca", 0.1788, 0.0003, 0.5297], ["O", 0.6475, 0.1769, 0.6892], ["Si", 0.6089, 0.296, 0.6888], ["O", 0.1803, 0.5768, 0.3183], ["Ca", 0.4685, 0.0262, 0.4334], ["O", 0.3078, 0.7763, 0.8598], ["Ca", 0.4438, 0.6582, 0.8512], ["Ca", 0.4151, 0.9968, 0.6828], ["Ca", 0.9885, 0.676, 0.8529], ["O", 0.768, 0.7994, 0.3252], ["Ca", 0.6336, 0.1889, 0.7952], ["O", 0.6069, 0.6783, 0.243], ["O", 0.6299, 0.8527, 0.8272], ["O", 0.5136, 0.705, 0.556], ["O", 0.6188, 0.8979, 0.2865], ["O", 0.5394, 0.597, 0.7628], ["Ca", 0.673, 0.8727, 0.503], ["O", 0.0397, 0.6823, 0.5369], ["O", 0.3116, 0.7651, 0.248], ["O", 0.103, 0.3492, 0.3643], ["O", 0.0843, 0.7517, 0.2985], ["Si", 0.3433, 0.2146, 0.4307], ["Ca", 0.3336, 0.6761, 0.3948], ["O", 0.4371, 0.9947, 0.7717], ["O", 0.4468, 0.2241, 0.6997], ["O", 0.5832, 0.0816, 0.3555], ["O", 0.1891, 0.0856, 0.8982], ["O", 0.8194, 0.6086, 0.2547], ["O", 0.3371, 0.9277, 0.5117], ["O", 0.9613, 0.4835, 0.8875], ["O", 0.0453, 0.8929, 0.6148], ["Si", 0.0735, 0.9308, 0.6789], ["O", 0.1317, 0.0911, 0.6901], ["Ca", 0.9687, 0.8556, 0.2724], ["O", 0.3443, 0.4411, 0.6626], ["Si", 0.7299, 0.1915, 0.3771], ["Si", 0.4205, 0.9873, 0.5664], ["O", 0.3609, 0.7275, 0.7142], ["O", 0.4485, 0.2364, 0.8264], ["O", 0.5491, 0.3539, 0.2879], ["O", 0.3385, 0.1064, 0.3887], ["Si", 0.0508, 0.6941, 0.4716], ["Ca", 0.8096, 0.407, 0.2757], ["O", 0.638, 0.3855, 0.6357], ["O", 0.3382, 0.0759, 0.2596], ["Ca", 0.2992, 0.3047, 0.865], ["Si", 0.7043, 0.8254, 0.2693], ["Si", 0.0897, 0.0178, 0.8469], ["Ca", 0.0154, 0.1256, 0.3888], ["Ca", 0.2769, 0.3953, 0.5187], ["Ca", 0.1192, 0.3305, 0.6328], ["O", 0.1676, 0.2056, 0.5703], ["O", 0.2521, 0.4639, 0.8299], ["Ca", 0.031, 0.4058, 0.8166], ["Ca", 0.3015, 0.2273, 0.3061], ["O", 0.9536, 0.574, 0.6485], ["Ca", 0.8173, 0.5743, 0.5833], ["O", 0.038, 0.5909, 0.7783], ["O", 0.4595, 0.5951, 0.3515], ["Ca", 0.9995, 0.429, 0.4166], ["O", 0.139, 0.1462, 0.8049], ["Ca", 0.6972, 0.4039, 0.4419], ["Si", 0.1213, 0.4082, 0.3044], ["Ca", 0.5656, 0.8799, 0.7492], ["O", 0.5817, 0.0827, 0.5602], ["O", 0.3784, 0.3491, 0.3936], ["O", 0.7237, 0.6895, 0.5195], ["Ca", 0.3083, 0.2294, 0.6351], ["Ca", 0.3881, 0.6565, 0.6326], ["Ca", 0.6395, 0.5651, 0.313], ["Ca", 0.5523, 0.2899, 0.5547], ["O", 0.5063, 0.8461, 0.4437], ["Ca", 0.829, 0.7459, 0.4378], ["Ca", 0.9052, 0.3821, 0.6915], ["Ca", 0.6706, 0.9086, 0.377], ["Ca", 0.1389, 0.746, 0.6205], ["O", 0.6226, 0.5533, 0.4106], ["Ca", 0.5547, 0.5123, 0.6852], ["O", 0.9097, 0.291, 0.6125], ["O", 0.1611, 0.6482, 0.4532], ["Ca", 0.005, 0.4643, 0.5536], ["Si", 0.2138, 0.7326, 0.2987], ["O", 0.6956, 0.3994, 0.7373], ["O", 0.7545, 0.9651, 0.6963], ["O", 0.141, 0.9138, 0.8226], ["H", 0.2846, 0.0305, 0.2289], ["H", 0.6474, 0.1856, 0.2095], ["H", 0.7569, 0.6031, 0.2275], ["H", 0.5271, 0.2723, 0.2688], ["H", 0.246, 0.7072, 0.8839], ["H", 0.6342, 0.1759, 0.9059], ["H", 0.5612, 0.5256, 0.9147], ["H", 0.9125, 0.4279, 0.9173]]}, "definitions": "The barrier for holes is the channel's valence edge less the insulator's, and that for electrons is the insulator's conduction edge less the channel's. By our own rule, the glass's valence edge passes over one filled level for every 20 anions, which in oxides usually puts it 0.2 to 0.7 eV under the highest, and with nitrogen can put it further. Its conduction edge passes over up to as many empty levels that are spread over fewer than ten atoms.", "run_times": ["r²SCAN and HSE06 on the channel in our DFT code, 2 runs (3 to 12 atoms): 24 to 45 s each on 16 vCPUs (AMD EPYC, Intel Xeon).", "melt, quench and vibrations of the glass with PET-MAD, 6 runs (110 atoms): 2,308 to 2,383 s each on 4 vCPUs (AMD EPYC).", "r²SCAN relaxation of the glass in our DFT code, 6 runs (110 atoms): 135 to 1,179 s each on 16 vCPUs (AMD EPYC, Intel Xeon).", "levels of the glass in our DFT code, once with HSE06 and twice with dielectric-dependent PBE0, 6 runs (110 atoms): 240 to 661 s each on 16 vCPUs (AMD EPYC).", "melt and quench of the film with PET-MAD, 16 runs (144 atoms): 2,120 to 3,485 s each on 4 vCPUs (AMD EPYC).", "relaxation of the sheet on the film with PET-MAD and D3, 16 runs (180 atoms): 430 to 1,348 s each on 4 vCPUs (AMD EPYC).", "r²SCAN+rVV10 relaxation of the stack in our DFT code, 16 runs (180 atoms): 93 to 253 s each on 16 vCPUs (AMD EPYC, Intel Xeon)."]}